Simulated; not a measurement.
{"formula": "SrRhCuSb2", "space_group": "P4/nmm", "property": "Mössbauer parameters", "of": {"nucleus": "121Sb"}, "method": {"name": "r²SCAN", "program": "dft", "known_error": "In our tests its isomer shifts missed 16 measured ones by 0.5 mm/s on average, and its quadrupole couplings missed 83 measured ones of various elements, three of them Sb's, by 10% in the median."}, "notes": ["The parameters are for atoms at rest. Velocities are for the γ ray of 37.13 keV. The coupling is eQVzz, for the ground level's tabulated quadrupole moment Q of −543 mb (Stone, IAEA, INDC(NDS)-0833, 2021). A site's number counts its element's sites in the structure's order.", "The isomer shift is against InSb, from the density at the nucleus by a straight line that is fitted to the measured shifts of 16 sites. In our tests that line put InSb itself at +0.47 mm/s, and not at zero. How well it ranks similar crystals hasn't been tested.", "Spin–orbit coupling is left out, which can move the gradients at and beside Sb. In our tests it moved some heavy elements' by next to nothing, and Bi's in Bi₂Se₃ by over half."], "structure": {"origin_choice": 2, "cell": {"a": 4.576, "c": 10.684}, "sites": [["Sr", "2c", 0.25, 0.25, 0.2422], ["Rh", "2c", 0.25, 0.25, 0.6199], ["Cu", "2a", 0.75, 0.25, 0], ["Sb", "2b", 0.75, 0.25, 0.5], ["Sb", "2c", 0.25, 0.25, 0.8671]], "relaxed_in": "r²SCAN", "starting_structure": "a calculated one from the Open Quantum Materials Database"}, "values": {"sites": {"Sb1": {"isomer_shift_mm_per_s": 1.06, "quadrupole_coupling_mm_per_s": 7.09, "Vzz_1e21_V_per_m2": -16.2, "asymmetry": 0, "Vzz_axis": "along c"}, "Sb2": {"isomer_shift_mm_per_s": 1.43, "quadrupole_coupling_mm_per_s": -0.69, "Vzz_1e21_V_per_m2": 1.56, "asymmetry": 0, "Vzz_axis": "along c (towards a neighbouring Rh)"}}, "mean_isomer_shift_mm_per_s": 1.24}, "ground_state": {"method": "r²SCAN", "program": "dft", "energy_above_hull_meV_per_atom": 47, "magnetic_order": "none"}, "notes_on_the_results": {"notes": ["By Löwdin's projections, Sb1's valence shell holds 1.52 s and 3.29 p electrons, of which the p orbital along the axis of Vzz holds 1.24 electrons, and the two across it 1.02 each on average; Sb2's valence shell holds 1.55 s and 3.89 p electrons, of which the p orbital along the axis of Vzz holds 1.25 electrons, and the two across it 1.32 each on average. These counts move charge from anions to cations, so they compare only between sites with like neighbours, and to about 0.03 electron. In our tests such counts followed large changes of a gradient, but not always those of about 10%. In a few test crystals an s electron was worth about −19 mm/s of shift, and a p electron +1."]}, "run_times": {"this_property": ["r²SCAN single point with electric field gradients (10 atoms, 1,800 k-points): 16 s on 16 vCPUs (AMD EPYC).", "r²SCAN single point with electric field gradients (10 atoms, 784 k-points): 42 s on 4 vCPUs (AMD EPYC).", "r²SCAN single point (10 atoms, 384 k-points): 36 s on 4 vCPUs (AMD EPYC).", "Together these used 9.5 vCPU-minutes."]}}